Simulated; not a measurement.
{"formula": "FeCo2Al4", "space_group": "I4/mmm", "property": "Bader charges", "method": {"name": "r²SCAN, with Bader's analysis of the density", "program": "our DFT code", "known_error": "In our tests on over 100 crystals, our DFT code's and VASP's mean charges of an element differed by 0.01 e in the median, and by about 0.3 e at most, in perchlorates, where our DFT code's match a calculation with all the electrons."}, "notes": ["A Bader charge is not an oxidation state: in a salt it's usually smaller, and in an alloy it also counts how the atoms share the space.", "Our own script averages the atoms' charges, and gives any maximum of the density on a bond between two like atoms of a non-metal or metalloid to those atoms.", "Electrons between the atoms, as in an electride, count as an atom's unless the density has a maximum there.", "The remaining notes are on the crystal's structure and ground state.", "r²SCAN puts the magnetic metals Cr, Fe and Co too low in energy beside many of their compounds, so one that has been made can seem unstable, most of all where that element is among its competing phases.", "r²SCAN can give a metal moments that are too large, or that the real one lacks, and can choose the wrong order."], "values": {"mean_charges_e": {"Fe": -2.45, "Co": -2.2, "Al": 1.71}, "mean_basin_volumes_Å3": {"Fe": 21.8, "Co": 20.4, "Al": 7.2}}, "structure": {"cell": {"a": 5.644, "c": 5.737}, "sites": [["Fe", "2a", 0, 0, 0], ["Co", "4c", 0, 0.5, 0], ["Al", "8f", 0.25, 0.25, 0.25]], "relaxed_in": "r²SCAN", "starting_structure": "a calculated one from the Alexandria database"}, "ground_state": {"method": "r²SCAN", "program": "our DFT code", "energy_above_hull_meV_per_atom": 90, "magnetic_order": "ferrimagnetic"}, "run_times": {"this_property": ["Our DFT code, r²SCAN single point with Bader charges (7 atoms, 10×10×10 k-mesh, spin-polarised): 94 s on 4 vCPUs (AMD EPYC)."]}}